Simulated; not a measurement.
{"formula": "AgCuZnSnSe4", "space_group": "I-4", "property": "point defect", "of": {"defect": "Zn vacancy"}, "method": {"name": "HSE06 supercell at one k-point, with the atoms held where r²SCAN+rVV10 left them after a search in PBEsol, and corrected for its size", "program": "VASP 6.6.1, with our DFT code for the band gap and the permittivities, and pydefect 0.10.1 for the correction", "known_error": "This sort of defect wasn't checked systematically, but donors' levels deeper than 0.1 eV were 0.3 eV from measured ones on average, and anion vacancies' 0.5 eV."}, "notes": ["Charges from +2 to −2 were calculated, in a supercell of 48 atoms whose images lie 10.8 Å apart. There, at one mean-value k-point, away from Γ, VASP relaxed twelve defect structures with PBEsol, and then, with r²SCAN+rVV10, the best at each charge that the defect held. A relaxation stops, often at its first step in the second functional, once it is predicted to gain under 4 meV more in the first or 8 meV in the second, and that gain is counted. One that runs out of steps may have up to 50 meV left. The size correction (after Kumagai and Oba) uses a static permittivity of 12.4 to 12.9 by axis, from our DFT code's perturbation theory with r²SCAN. That functional gives this crystal a direct gap of only 0.13 eV, so the permittivity is a rough one, from a coarse k-mesh that avoids the points of high symmetry.", "At a charge of 0 or above, the vacancy's holes can bond the anions around it in many ways. So further starting structures brought those anions together, or moved one towards the empty site. The most promising new structures, if any, were also relaxed in r²SCAN+rVV10, and count where it finds them clearly lower. A still lower one isn't ruled out.", "The remaining notes are on the crystal's structure and ground state.", "r²SCAN+rVV10 puts Cu's and Ag's filled d levels too high, so such a compound's gap is typically 0.6 to 1.1 eV too narrow, and can close."], "caution": "Some of these results are doubtful; see the notes after them.", "values": {"host_band_gap_eV": 0.79, "stable_charges": [0, -1, -2], "further_charges_may_be_stable": true, "transition_levels": [{"charges": "0/-1", "above_valence_band_eV": null, "below_conduction_band_eV": null}, {"charges": "-1/-2", "above_valence_band_eV": null, "below_conduction_band_eV": null}]}, "structure": {"cell": {"a": 5.804, "c": 11.531}, "sites": [["Ag", "2a", 0, 0, 0], ["Cu", "2c", 0, 0.5, 0.25], ["Zn", "2b", 0, 0, 0.5], ["Sn", "2d", 0, 0.5, 0.75], ["Se", "8g", 0.2257, 0.2497, 0.3727]], "relaxed_in": "r²SCAN+rVV10", "starting_structure": "a calculated one from the Open Quantum Materials Database"}, "ground_state": {"method": "r²SCAN+rVV10", "program": "our DFT code", "energy_above_hull_meV_per_atom": 21, "magnetic_order": "none"}, "notes_on_the_results": {"notes": ["VASP then ran HSE06 on three of the defect's structures and on the perfect cell, with the atoms held. Those are the states that were stable in r²SCAN or might become so, and the hybrid hasn't tested any other charge. The valence-band top is the perfect cell's highest level, moved by r²SCAN's step from its k-point to the true top, and the gap of 0.8 eV is HSE06's by our DFT code. These values leave out spin–orbit coupling, which narrows the ground state's gap by 0.04 eV.", "A carrier is widely spread in the hybrid. In so small a cell its exchange with itself and the size correction then make its level too deep, so that isn't settled. In our tests such acceptors came out 0.15 to 0.35 eV deeper than measured.", "As the Fermi level rises through the gap, the defect's charge goes from 0 to −1, then −2. (0/−1) isn't settled, and came out 0.09 eV above the valence-band top and 0.69 eV below the conduction-band bottom. (−1/−2) isn't settled, and came out 0.47 eV above the valence-band top and 0.32 eV below the conduction-band bottom. No positive state was found to be stable in the gap.", "Counting from the valence-band top, the study from r²SCAN+rVV10's energies, in the same gap, has (0/−1) not settled; (−1/−2) at 0.27 eV.", "At a charge of −2, its 4 nearest Se (at first 2.44 Å away) move about 0.25 Å inwards. At a charge of −1, with one unpaired electron and 36% of the atoms' spin on two Se and one Cu, its 4 nearest Se (at first 2.44 Å away) move about 0.2 Å inwards. At a charge of 0, its 4 nearest Se (at first 2.44 Å away) move about 0.2 Å inwards.", "At a charge of 0 and −1 a carrier has a wide orbital, which in so small a cell gains up to 0.11 eV too much by exchange with itself, so it may be bound that much less.", "The study in r²SCAN has these doubts, which the hybrid hasn't tested. With the Fermi level at the conduction-band bottom, Cu on Zn's site and a distant vacancy of Cu together cost 0.5 eV less, so there this vacancy may turn into such a pair."]}, "run_times": {"this_property": ["Our DFT code, r²SCAN single point, 2 runs (8 atoms): 15 s (200 k-points) and 30 s (4×4×4 k-mesh) on 4 vCPUs.", "Our DFT code, r²SCAN single point with band energies, 4 runs (8 atoms): from 11 s (5×5×5 k-mesh, bands at 4 k-points) to 27 s (128 k-points, bands at 97 k-points) on 4 vCPUs (Intel Xeon 6975P-C), summing to 64 s.", "Our DFT code, HSE06 single point with band energies, 2 runs (8 atoms, 75 k-points): 46 s (bands at 3 k-points) and 68 s (bands at 1 k-point) on 16 vCPUs (AMD EPYC).", "Our DFT code, HSE06 single point (8 atoms, 75 k-points): 39 s on 16 vCPUs (AMD EPYC).", "Our DFT code, r²SCAN DFPT permittivity and Born charges with their ground state (8 atoms, 4×4×4 k-mesh): 11 min on 4 vCPUs (Intel Xeon 6975P-C).", "Our DFT code, r²SCAN DFPT Γ-point phonons with their ground state (8 atoms, 4×4×4 k-mesh): 23 min on 4 vCPUs (AMD EPYC 9R45).", "pydefect, finite-size charge corrections, 11 runs: 2 to 3 s each on 4 vCPUs, summing to 24 s.", "Its runs, timed or not, include those on the perfect crystal, and the semilocal search for the defect's structures."]}}